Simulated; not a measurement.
{"formula": "B2AsP", "space_group": "P-4m2", "property": "piezoelectric response", "method": {"name": "r²SCAN, from the Berry phases and stresses of strained cells, the Born charges and the vibrations at Γ, at 0 K", "program": "dft", "known_error": "In our tests of r²SCAN on three crystals like wurtzite, d₃₃ was 2 to 20% from the measured one, and a soft crystal's coefficients, or those whose electrons' and atoms' parts largely cancel, can be much further off."}, "notes": ["The coefficients are the independent ones of one domain, in Voigt's notation, with x along a and y in the plane of a and b. e is for a held strain, and d for a free crystal. Both change sign in the inverted crystal.", "The remaining notes are on the crystal's structure and ground state.", "The gap in r²SCAN is typically 20 to 30% too narrow, by our tests."], "values": {"largest_longitudinal_e_C_per_m2": 0.18, "largest_longitudinal_d_pC_per_N": 0.5, "largest_shear_d_pC_per_N": 0.9, "size_of_hydrostatic_d_pC_per_N": 0.0, "largest_longitudinal_g_mV_m_per_N": 6.5, "largest_thickness_coupling_k2_percent": 0.1, "largest_shear_thickness_coupling_k2_percent": 0.2, "largest_clamped_film_e31f_C_per_m2": 0.16, "largest_harvesting_figure_GPa": 0.33, "e_C_per_m2": {"e15": -0.16, "e31": -0.16}, "d_pC_per_N": {"d15": -0.9, "d31": -0.5}, "elastic_constants_GPa": {"C11": 375, "C12": 20.8, "C13": 70.6, "C33": 323, "C44": 175, "C66": 126}}, "structure": {"cell": {"a": 3.293, "c": 4.661}, "sites": [["B", "2g", 0, 0.5, 0.2624], ["As", "1a", 0, 0, 0], ["P", "1c", 0.5, 0.5, 0.5]], "relaxed_in": "r²SCAN", "starting_structure": "a calculated one from the Alexandria database"}, "ground_state": {"method": "r²SCAN", "program": "dft", "energy_above_hull_meV_per_atom": 29, "magnetic_order": "none"}, "notes_on_the_results": {"notes": ["The longitudinal e is largest in size along (x, y, z) = (0.82, 0.00, 0.58), at −0.18 C/m². Of that, −0.06 comes from the electrons with the atoms held, and −0.12 from the atoms' shifts, to which the vibration at 761 cm⁻¹ (77% B and 19% P, by kinetic energy) gives −0.07.", "A plate's most nearly longitudinal thickness vibration has a coupling k² of up to 0.1%, with the plate's normal along (x, y, z) = (0.81, 0.00, 0.58). Along it, the static permittivity with the cell held is 9.2, and the stiffness against stretching is 389 GPa. A shear thickness vibration's k² is up to 0.2%, with the normal along (x, y, z) = (0.50, 0.50, 0.71). Its motion is along (x, y, z) = (0.71, −0.71, 0.00), with an e of 0.16 C/m² in size and a stiffness at zero field of 176 GPa. The static permittivity along that normal is 9.2.", "In a film that its substrate holds in the plane, the transverse coefficient e₃₁,f, which is the charge on its faces for a stretch in the plane, is up to 0.16 C/m² in size, with the film's normal along c. With that normal, e₃₁,f is −0.16 C/m² for a stretch along (x, y, z) = (1.00, 0.00, 0.00), against +0.16 for one across that. Of the −0.16, −0.06 comes from the electrons with the atoms held, and −0.10 from the atoms' shifts, to which the vibration at 763 cm⁻¹ (77% B and 20% P, by kinetic energy) gives −0.10. The harvesting figure e₃₁,f²/ε is up to 0.33 GPa, with the normal along c, where the film's relative permittivity is 9.2.", "In size, the largest longitudinal d is 0.5 pC/N, along (x, y, z) = (0.82, 0.00, 0.58). The largest voltage coefficient g of a plate with electrodes on its faces, which is d over the free crystal's permittivity, both along its normal, is 6.5 mV m/N, along (x, y, z) = (0.82, 0.00, 0.58). The largest shear coefficient of any cut is 0.9 pC/N in size, with the field along c, and the shear in the plane normal to the field. The crystal isn't polar, so an equal pressure on all sides gives no polarisation."]}, "run_times": {"this_property": ["r²SCAN DFPT Γ-point phonons, permittivity and Born charges with their ground state (4 atoms, 490 k-points, 1,690-point k-mesh for the density and further k-points of its own for the field's response): 53 s on 4 vCPUs (AMD EPYC).", "r²SCAN single point with Berry-phase polarisation, 5 runs (4 atoms, 700 k-points): 10 to 16 s each on 4 vCPUs (AMD EPYC), summing to 60 s.", "Together these used 7.5 vCPU-minutes."]}}